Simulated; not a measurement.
{"formula": "LaPd2SnSb", "space_group": "P4/nmm", "property": "electric field gradients and quadrupole couplings", "method": {"name": "r²SCAN", "program": "our DFT code", "known_error": "In our tests on 74 crystals, 83 quadrupole couplings of various elements lay typically 10% from the measured ones, and within 25% four times in five, though small ones can be far off."}, "notes": ["The gradients are for atoms at rest. Vzz is the tensor's principal value of largest size. A coupling is the size of eQVzz/h, for the isotope's tabulated quadrupole moment Q (Stone, IAEA, INDC(NDS)-0833, 2021). A site's number counts its element's sites in the structure's order.", "Spin–orbit coupling is left out, which can move the gradients at and beside Sn and Sb. In our tests it moved some heavy elements' by next to nothing, and Bi's in Bi₂Se₃ by over half."], "caution": "Some of these results are doubtful; see the notes after them.", "values": {"sites": {"La": {"Vzz_1e21_V_per_m2": 3.56, "asymmetry": 0.0, "isotope": "139La", "quadrupole_coupling_size_MHz": 17.7, "highest_NQR_line_MHz": 3.8}, "Pd1": {"Vzz_1e21_V_per_m2": -0.51, "asymmetry": 0.0, "isotope": "105Pd", "quadrupole_coupling_size_MHz": 8.15, "highest_NQR_line_MHz": 2.44}, "Pd2": {"Vzz_1e21_V_per_m2": -1.59, "asymmetry": 0.0, "isotope": "105Pd", "quadrupole_coupling_size_MHz": 25.4, "highest_NQR_line_MHz": 7.63}, "Sn": {"Vzz_1e21_V_per_m2": -13.7, "asymmetry": 0.0}, "Sb": {"Vzz_1e21_V_per_m2": 4.57, "asymmetry": 0.0, "Vzz_axis": "along c (towards a neighbouring Pd)", "isotope": "121Sb", "quadrupole_coupling_size_MHz": 60.0, "highest_NQR_line_MHz": 18.0}}}, "structure": {"origin_choice": 2, "cell": {"a": 4.555, "c": 10.927}, "sites": [["La", "2c", 0.25, 0.25, 0.2386], ["Pd", "2a", 0.75, 0.25, 0], ["Pd", "2c", 0.25, 0.25, 0.6311], ["Sn", "2b", 0.75, 0.25, 0.5], ["Sb", "2c", 0.25, 0.25, 0.8695]], "relaxed_in": "r²SCAN", "starting_structure": "a calculated one from the Open Quantum Materials Database"}, "ground_state": {"method": "r²SCAN", "program": "our DFT code", "energy_above_hull_meV_per_atom": 5, "magnetic_order": "none"}, "notes_on_the_results": {"notes": ["By Löwdin's projections, Sb's p orbital along the axis of Vzz holds 1.16 electrons, and the two across it 1.22 each on average. These counts move charge from anions to cations, so they compare only between sites with like neighbours, and to about 0.03 electron. In our tests an imbalance of under 0.2 electron followed the gradient poorly.", "The gradient at Pd1 and Pd2 is what is left of large parts that cancel. In our repeats of gradients over 0.3 × 10²¹ V/m² that passed our other checks, our DFT code's and VASP's sizes differed by over a quarter at 3 of 36 sites of Pd and 12 of 55 of Pt.", "At La, Pd1, Pd2 and Sn, a coarser mesh of k-points may change the gradient by up to a quarter, or by 0.04 × 10²¹ V/m² where it is small."]}, "run_times": {"this_property": ["Our DFT code, r²SCAN single point with electric field gradients (10 atoms, 1,690 k-points): 21 s on 16 vCPUs (AMD EPYC).", "Our DFT code, r²SCAN single point with electric field gradients (10 atoms, 784 k-points): 30 s on 4 vCPUs (AMD EPYC).", "Our DFT code, r²SCAN single point (10 atoms, 384 k-points): 23 s on 4 vCPUs (AMD EPYC).", "Together these used 9.1 vCPU-minutes."]}}